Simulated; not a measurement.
{"material": "amorphous SiO₂/largely crystalline HfO₂ with an oxide layer of 75% Ti and 25% Bi", "family": "dipole layers between amorphous silica and largely crystalline hafnia", "design": {"dopant": "Ti", "codopant": "Bi", "share": 25}, "added_cations_1e14_per_cm2": {"Bi": 1.81, "Ti": 5.44}, "method": "Learned potentials made this structure. NEP89 quenched the two films, and PET-MAD relaxed them, and then, with every mass set to 25 u, melted the middle of the stack at 5000 K, held it at 3200 K for 4.5 ps, cooled it to 1400 K in 9 ps and then to 100 K, and relaxed it. r²SCAN at 500 eV (PAW, Γ point, dipole correction) then relaxed it for up to 12 steps, towards 0.12 eV/Å. Atoms tagged 0 stayed where the potentials put them, and those tagged 2 moved as one body. The undoped stacks' and crystalline oxides' values were calculated beforehand in the DFT code, with the same PAW files. A threshold shift is the vacuum step of a blank, which is the same stack with a layer of HfO₂, less this stack's.", "check_against_measurements": "This method missed its check: for six elements, differences between mean shifts were 0.32 V off, where 0.25 was allowed and predicting no change gives 0.44. That supports a large change's direction, and not its size. The other quantities are unchecked. No measured shift was compared for Bi. Measured with Ti alone, in other stacks: about +0.25 V for 1 nm of its oxide (Maeng et al., Applied Physics Letters 96, 082905, 2010).", "limits": "There is no silicon channel, gate metal or fixed charge, and the layer was put at the interface by hand. The potentials have no explicit long-range electrostatics. PET-MAD's energies favour large dipoles more than r²SCAN's do, so it probably exaggerates differences between layers. The slab's free faces can set its gap. The melt's height is fixed by an assumed volume for each oxide, which the added thickness mostly repeats.", "note": "This is one small glass. Its step scatters from glass to glass by 0.6 to 1.2 V, depending on the layer, so only the mean of many is a prediction. A state's shares are as the DFT code divides it among the atoms, and another division would give other shares.", "zero_of_the_shifts": "The blank only adds HfO₂ to HfO₂, which should shift nothing, yet its vacuum step lies 0.26 ± 0.05 V from that of the stack with no layer, for an unknown cause. So the zero of these shifts is unsure by about that much, and those from the blank were mostly more negative than the measured ones.", "threshold_shift_of_all_cells_V": {"mean": -0.28, "standard_error": 0.057, "cells": 126, "mean_from_the_stack_with_no_layer": -0.018}, "r2SCAN": {"vacuum_step_hafnia_less_silica_eV": -0.706, "slab_gap_eV": 3.414, "highest_filled_state_shares": {"Si": 0.0, "O": 0.95, "Hf": 0.05, "Ti": 0.0, "Bi": 0.0}, "lowest_empty_state_shares": {"Si": 0.0, "O": 0.21, "Hf": 0.01, "Ti": 0.77, "Bi": 0.0}, "threshold_shift_V": -0.146, "largest_force_left_eV_per_angstrom": 0.119, "dopants": {"Bi": {"effective_coordination_number": 3.14, "oxygen_bond_angstrom": 2.146, "share_of_its_oxygens_on_Si": 0.14, "share_of_its_oxygens_on_Hf": 0.43}, "Ti": {"effective_coordination_number": 4.04, "oxygen_bond_angstrom": 1.843, "share_of_its_oxygens_on_Si": 0.1, "share_of_its_oxygens_on_Hf": 0.57}}, "Si_O_Si_bridges": 47, "oxygens_on_one_Si": 2, "O_O_bonds": 0}, "structure_from_the_learned_potentials": {"cell_angstrom": [10.5, 10.5, 29.0], "elements": "Si O Si O O O O O O Si O O O O Si Si O Si O Si O O O O Si O Si Si O O Si O O Si Si Si O O O Si O Si O O O Si Si Si Si O O O O O O O O O O O Si Si O O Si O O Si O O O O O O O Hf Hf O O Hf O O O Hf O O Hf O Hf O O Hf O Hf O O Hf Hf O O Hf O O Hf O O O O Hf Hf Hf O O O O O Hf O Hf O O O O O O O O Hf Hf O O O Hf Hf Hf O O O O O O Hf Hf O O Ti Bi Ti O Ti O O Ti O O O O Ti O O O O O O O Ti Bi", "tags": "00010100001101010001111001111001111101100101001000011001000111011110001111212111112121212121211111221211212122221112212222211211122122121222122211111111111111111111111", "positions_angstrom": [[9.522, 5.212, 6.356], [1.116, 10.161, 7.566], [8.882, 2.516, 6.349], [1.553, 9.972, 11.632], [2.77, 6.05, 5.523], [8.122, 3.192, 12.284], [8.828, 3.955, 5.572], [6.67, 3.954, 8.922], [2.35, 8.626, 5.641], [1.227, 9.735, 5.977], [0.342, 7.702, 12.381], [9.633, 5.371, 12.384], [7.623, 1.512, 6.082], [4.64, 8.278, 10.013], [9.323, 7.994, 6.296], [3.342, 4.449, 9.096], [2.025, 3.406, 5.261], [4.542, 7.228, 8.806], [2.175, 1.933, 7.312], [2.771, 0.406, 11.061], [8.304, 1.215, 10.611], [0.779, 1.839, 9.475], [2.518, 1.947, 11.458], [5.944, 7.46, 7.988], [6.15, 8.318, 6.608], [4.133, 10.268, 11.642], [9.511, 6.901, 11.84], [10.257, 8.102, 9.336], [2.819, 0.298, 9.43], [8.635, 5.38, 7.724], [1.447, 2.0, 5.854], [7.434, 9.388, 10.812], [6.002, 2.302, 10.832], [7.269, 8.815, 12.362], [9.356, 3.957, 11.608], [1.401, 2.814, 10.649], [1.71, 0.561, 5.134], [4.2, 3.111, 9.286], [5.703, 8.374, 12.474], [3.375, 7.465, 6.092], [9.518, 6.581, 5.513], [7.277, 1.907, 11.729], [7.717, 8.217, 6.188], [4.218, 5.768, 9.466], [3.365, 7.484, 7.717], [2.111, 4.739, 6.237], [1.565, 8.354, 11.502], [8.258, 4.146, 8.699], [6.875, 0.624, 7.248], [3.033, 4.495, 7.533], [9.944, 7.774, 7.802], [6.659, 1.179, 12.998], [0.231, 3.146, 11.691], [5.924, 9.937, 6.7], [8.842, 2.826, 7.947], [9.79, 9.6, 9.755], [4.935, 7.755, 5.636], [0.576, 4.932, 6.736], [10.242, 9.147, 5.607], [1.275, 7.957, 9.929], [8.342, 10.315, 9.777], [5.731, 2.699, 9.307], [5.98, 1.523, 8.24], [9.411, 7.035, 10.24], [4.41, 8.664, 11.56], [9.013, 4.324, 10.09], [8.166, 7.456, 12.502], [1.67, 0.915, 8.464], [10.326, 1.927, 5.977], [8.086, 10.448, 8.093], [2.026, 4.192, 10.027], [3.037, 7.872, 11.995], [5.08, 4.755, 16.296], [10.079, 0.683, 15.299], [1.396, 4.627, 23.862], [1.509, 10.089, 17.709], [8.401, 6.072, 22.332], [1.328, 3.591, 20.018], [6.504, 9.051, 18.214], [10.142, 7.858, 19.702], [3.11, 3.932, 18.297], [1.423, 1.072, 20.156], [6.644, 2.236, 21.856], [10.2, 2.347, 19.562], [1.389, 2.183, 23.799], [1.299, 8.399, 16.409], [3.144, 3.479, 23.438], [9.991, 9.558, 17.88], [6.646, 3.486, 23.442], [0.907, 1.604, 17.727], [4.899, 9.877, 23.858], [3.058, 2.397, 19.725], [10.143, 7.479, 21.841], [3.158, 7.748, 19.802], [8.423, 1.033, 20.152], [4.847, 8.836, 20.11], [8.131, 10.36, 18.343], [4.931, 10.257, 18.672], [6.649, 10.206, 22.045], [8.402, 9.884, 23.856], [6.752, 2.47, 19.755], [3.149, 4.95, 22.046], [3.222, 3.015, 15.43], [6.656, 7.673, 19.745], [10.145, 10.205, 22.035], [8.465, 3.622, 19.897], [3.144, 2.229, 21.85], [10.139, 6.474, 18.27], [4.899, 0.82, 22.336], [10.149, 8.733, 23.424], [1.396, 0.817, 22.324], [10.138, 2.233, 21.845], [1.447, 8.85, 19.49], [10.381, 3.431, 15.26], [8.4, 8.864, 19.818], [8.397, 2.191, 23.808], [4.899, 6.068, 22.335], [7.128, 2.433, 15.382], [3.15, 8.731, 23.428], [6.659, 7.484, 21.85], [3.152, 7.477, 21.846], [3.151, 10.202, 22.038], [4.893, 4.629, 23.866], [7.776, 9.631, 13.683], [4.852, 6.29, 20.19], [1.398, 7.436, 23.794], [4.761, 1.025, 20.255], [1.383, 5.051, 18.598], [8.494, 5.143, 18.491], [8.408, 7.44, 23.807], [6.648, 4.956, 22.053], [3.477, 1.136, 18.005], [8.397, 0.824, 22.33], [1.398, 6.063, 22.328], [4.919, 5.0, 18.521], [4.892, 2.186, 23.812], [8.194, 5.079, 16.354], [4.904, 7.437, 23.805], [8.398, 4.634, 23.863], [10.148, 4.95, 22.042], [3.235, 6.449, 18.23], [6.654, 8.734, 23.434], [10.144, 3.48, 23.434], [1.4, 9.877, 23.849], [2.253, 0.237, 15.852], [6.761, 0.731, 14.82], [9.384, 9.257, 15.323], [10.151, 2.078, 16.453], [2.032, 4.994, 13.969], [3.534, 1.369, 16.08], [3.669, 6.791, 15.302], [6.709, 3.768, 18.063], [2.801, 7.476, 16.641], [5.083, 0.557, 15.445], [3.427, 8.974, 17.848], [10.233, 3.942, 18.081], [4.98, 3.528, 19.91], [3.146, 4.874, 15.337], [8.42, 6.368, 20.197], [8.918, 1.749, 17.782], [1.446, 6.367, 20.195], [7.736, 10.224, 16.188], [6.427, 1.09, 18.322], [1.738, 5.534, 16.498], [6.647, 6.254, 18.346], [6.772, 4.014, 16.225], [0.146, 5.395, 14.929]]}, "structure_after_r2SCAN": {"cell_angstrom": [10.5, 10.5, 29.0], "elements": "Si O Si O O O O O O Si O O O O Si Si O Si O Si O O O O Si O Si Si O O Si O O Si Si Si O O O Si O Si O O O Si Si Si Si O O O O O O O O O O O Si Si O O Si O O Si O O O O O O O Hf Hf O O Hf O O O Hf O O Hf O Hf O O Hf O Hf O O Hf Hf O O Hf O O Hf O O O O Hf Hf Hf O O O O O Hf O Hf O O O O O O O O Hf Hf O O O Hf Hf Hf O O O O O O Hf Hf O O Ti Bi Ti O Ti O O Ti O O O O Ti O O O O O O O Ti Bi", "tags": "00010100001101010001111001111001111101100101001000011001000111011110001111212111112121212121211111221211212122221112212222211211122122121222122211111111111111111111111", "positions_angstrom": [[9.522, 5.212, 6.356], [1.116, 10.161, 7.566], [8.882, 2.516, 6.349], [1.555, 9.952, 11.626], [2.77, 6.05, 5.523], [8.118, 3.12, 12.275], [8.828, 3.955, 5.572], [6.67, 3.954, 8.922], [2.35, 8.626, 5.641], [1.227, 9.735, 5.977], [0.345, 7.657, 12.33], [9.669, 5.306, 12.36], [7.623, 1.512, 6.082], [4.628, 8.28, 10.008], [9.323, 7.994, 6.296], [3.341, 4.446, 9.098], [2.025, 3.406, 5.261], [4.542, 7.228, 8.806], [2.175, 1.933, 7.312], [2.774, 0.394, 11.062], [8.324, 1.168, 10.568], [0.777, 1.834, 9.467], [2.527, 1.937, 11.449], [5.944, 7.46, 7.988], [6.15, 8.318, 6.608], [4.137, 10.261, 11.64], [9.53, 6.819, 11.773], [10.306, 8.081, 9.324], [2.818, 0.295, 9.428], [8.635, 5.38, 7.724], [1.447, 2.0, 5.854], [7.424, 9.303, 10.676], [6.019, 2.29, 10.825], [7.319, 8.728, 12.224], [9.349, 3.892, 11.6], [1.41, 2.799, 10.646], [1.71, 0.561, 5.134], [4.205, 3.114, 9.286], [5.742, 8.375, 12.441], [3.375, 7.465, 6.092], [9.518, 6.581, 5.513], [7.296, 1.827, 11.686], [7.717, 8.217, 6.188], [4.218, 5.768, 9.462], [3.365, 7.484, 7.717], [2.111, 4.739, 6.237], [1.59, 8.336, 11.481], [8.258, 4.146, 8.699], [6.875, 0.624, 7.248], [3.033, 4.495, 7.533], [9.944, 7.774, 7.802], [6.71, 0.977, 12.878], [0.223, 3.088, 11.679], [5.924, 9.937, 6.7], [8.842, 2.826, 7.947], [9.822, 9.57, 9.753], [4.935, 7.755, 5.636], [0.576, 4.932, 6.736], [10.242, 9.147, 5.607], [1.331, 7.957, 9.902], [8.366, 10.272, 9.741], [5.735, 2.698, 9.309], [5.98, 1.523, 8.24], [9.508, 6.948, 10.175], [4.424, 8.661, 11.563], [9.005, 4.291, 10.094], [8.114, 7.303, 12.315], [1.67, 0.915, 8.464], [10.326, 1.927, 5.977], [8.086, 10.448, 8.093], [2.019, 4.182, 10.019], [3.053, 7.865, 12.006], [5.589, 4.462, 15.887], [10.578, 0.438, 14.862], [1.9, 4.29, 23.419], [2.028, 9.805, 17.275], [8.906, 5.735, 21.889], [1.842, 3.277, 19.588], [7.036, 8.75, 17.797], [10.672, 7.477, 19.295], [3.625, 3.594, 17.86], [1.911, 0.741, 19.694], [7.149, 1.9, 21.413], [10.716, 2.036, 19.137], [1.894, 1.847, 23.357], [1.803, 8.082, 15.947], [3.649, 3.143, 22.996], [10.487, 9.298, 17.3], [7.15, 3.15, 23.0], [1.416, 1.319, 17.25], [5.404, 9.541, 23.416], [3.576, 2.081, 19.301], [10.647, 7.142, 21.398], [3.675, 7.44, 19.357], [8.94, 0.718, 19.743], [5.35, 8.533, 19.628], [8.654, 10.065, 17.968], [5.442, 9.962, 18.173], [7.154, 9.869, 21.603], [8.906, 9.547, 23.414], [7.276, 2.176, 19.329], [3.654, 4.614, 21.604], [3.725, 2.741, 14.911], [7.166, 7.366, 19.303], [10.65, 9.869, 21.592], [8.98, 3.32, 19.479], [3.648, 1.892, 21.408], [10.657, 6.155, 17.803], [5.404, 0.484, 21.894], [10.653, 8.396, 22.982], [1.901, 0.481, 21.881], [10.642, 1.896, 21.402], [1.931, 8.521, 19.014], [10.864, 3.181, 14.86], [8.963, 8.532, 19.368], [8.902, 1.854, 23.365], [5.404, 5.732, 21.892], [7.707, 2.144, 15.072], [3.655, 8.395, 22.986], [7.164, 7.148, 21.407], [3.657, 7.141, 21.403], [3.655, 9.865, 21.595], [5.398, 4.293, 23.424], [8.038, 9.51, 13.44], [5.351, 5.981, 19.742], [1.903, 7.099, 23.352], [5.248, 0.694, 19.798], [1.908, 4.72, 18.162], [9.012, 4.824, 18.063], [8.913, 7.104, 23.364], [7.152, 4.62, 21.61], [3.894, 0.809, 17.613], [8.901, 0.488, 21.887], [1.902, 5.727, 21.885], [5.422, 4.688, 18.069], [5.396, 1.85, 23.37], [8.727, 4.826, 15.918], [5.408, 7.1, 23.362], [8.903, 4.298, 23.421], [10.652, 4.614, 21.6], [3.74, 6.136, 17.792], [7.158, 8.397, 22.992], [10.649, 3.144, 22.992], [1.904, 9.541, 23.407], [2.76, -0.065, 15.409], [7.181, 0.444, 14.635], [9.936, 9.01, 15.036], [10.612, 1.816, 16.035], [2.393, 4.772, 13.513], [3.961, 1.136, 15.709], [4.159, 6.48, 14.83], [7.241, 3.475, 17.622], [3.308, 7.167, 16.192], [5.577, 0.234, 15.473], [3.929, 8.66, 17.383], [10.75, 3.636, 17.642], [5.501, 3.217, 19.461], [3.575, 4.599, 14.792], [8.942, 6.043, 19.754], [9.435, 1.467, 17.423], [1.947, 6.045, 19.753], [8.264, 9.975, 15.873], [6.957, 0.793, 17.924], [2.265, 5.209, 16.066], [7.156, 5.948, 17.915], [7.282, 3.756, 15.794], [0.541, 5.167, 14.669]]}, "run_times": ["melt and quench of 2 cells with the learned potential PET-MAD, 64 runs (167 atoms): 2,158 to 6,281 s each on 4 vCPUs (AMD EPYC, Intel Xeon).", "r²SCAN relaxation, 128 runs (167 atoms): 103 to 1,185 s each on 16 vCPUs (AMD EPYC, Intel Xeon).", "HSE06 single point, 4 runs (167 atoms): 488 to 725 s each on 16 vCPUs (AMD EPYC, Intel Xeon)."]}